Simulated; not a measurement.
{"material": "amorphous Si₆₉Al₃₁ oxide", "family": "silicate glasses and oxynitrides", "design": {"base": "Si", "second": "Al", "second_percent": 31, "third": null, "third_percent": 0, "fourth": null, "fourth_percent": 0, "nitrogen": 0}, "nominal_atomic_percent": {"Al": 10.9, "O": 64.85, "Si": 24.25}, "method": "One cell of this glass, which learned potentials quenched from the melt and DFT then relaxed. One cell's values scatter about the glass's. Springs kept the hot anions from pairing. So fast a quench leaves more disorder than a real glass has, and the composition may really crystallise or unmix. VASP then calculated the cells in r²SCAN+rVV10 at one k-point, without spin. A cell counts as relaxed if no force is over 0.15 eV/Å. A learned potential proposes how the ions follow a strain or a field, and directions in which it slides are pinned. That can leave one cell's modulus a fifth too high. The moduli are Voigt's averages, an upper bound. Neighbours are counted within 1.32 times the cation's usual distance to its three nearest anions, and their means are over the cations. The mean bond length averages each kind of bond's median. The formation energy is from the elements' crystals and molecules, whose runs had their own cutoff and k-meshes, with no correction. The electrons' responses are plain r²SCAN's. The spectrum is of independent electrons on a finer mesh, with the empty bands raised by HSE06's shift. Tauc's line is fitted where α is 30,000 to 200,000 per cm, and no gap is given where it ends well below the cells' lowest transitions. The index is at 633 nm, from ε∞ in a finite field, with that spectrum's dispersion.", "check_against_measurements": {"summary": "Against measurements on dense films and bulk glasses of oxides and oxynitrides, this method's mean error, and its root-mean-square error in a change, were: density 1% low and 5% (45 cases); Young's modulus 18% low and 21% (29 cases); index 1% high and 3% (34 cases); dielectric constant κ 3% low and 37% (76 cases); Tauc gap 13% low and 23% (31 cases, and 1 with no value). Over amorphous materials of all sorts, they were 1% high and 2% for 50 bond lengths, and 1% high and 13% for 53 coordination numbers. No formation energy or thermal conductivity was compared.", "properties": {"density": {"bar": "met", "least_change_taken_as_resolved": "12%"}, "Young's modulus": {"bar": "missed, with an error in a change of 21% (23% among films), against a bar of 11% and 64% for predicting no change", "least_change_taken_as_resolved": "26%"}, "refractive index": {"bar": "missed, with an error in a change of 4.1% among films, against a bar of 3.5% and 19% for predicting no change", "least_change_taken_as_resolved": "7%"}, "dielectric constant κ": {"bar": "missed, with an error in a change of 37% (45% among films), against a bar of 15% and 90% for predicting no change", "least_change_taken_as_resolved": "57%"}, "Tauc gap": {"bar": "missed, with an error in a change of 23%, against a bar of 9% and 39% for predicting no change", "least_change_taken_as_resolved": "26%"}, "mean bond length": {"bar": "missed, with an error in a change of 2.7% among films, against a bar of 2% and 22% for predicting no change", "least_change_taken_as_resolved": "4%"}, "mean coordination number": {"bar": "missed, with an error in a change of 13% (15% among films), against a bar of 10% and 69% for predicting no change", "least_change_taken_as_resolved": "17%"}}}, "atoms_in_the_cell": {"Al": 12, "O": 66, "Si": 24}, "density_g_per_cm3": 2.254, "youngs_modulus_gpa": 76.465, "mean_coordination": 4.111, "mean_bond_length_angstrom": 1.678, "formation_energy_ev_per_atom": -3.006, "static_dielectric_constant": 4.285, "refractive_index": 1.473, "tauc_gap_ev": 6.935, "bulk_modulus_gpa": 44.575, "shear_modulus_gpa": 31.49, "electronic_dielectric_constant": 2.147, "hse06_gap_between_levels_at_gamma_ev": 5.831, "failures": [], "structure_from_the_learned_potential": {"cubic_cell_side_angstrom": 11.448, "positions_angstrom": {"Al": [[2.68, 8.152, 7.507], [6.293, 1.12, 2.262], [9.297, 2.67, 0.995], [7.308, 8.663, 10.261], [4.146, 1.412, 4.989], [0.063, 3.902, 2.052], [1.0, 8.408, 4.509], [9.843, 9.643, 9.145], [10.4, 8.911, 2.869], [1.259, 6.942, 2.185], [9.624, 5.859, 2.221], [0.307, 7.617, 9.253]], "O": [[9.678, 4.038, 2.063], [10.459, 3.403, 5.11], [2.099, 1.777, 10.898], [6.122, 9.995, 7.419], [11.373, 7.669, 11.009], [0.852, 10.852, 7.091], [5.788, 9.783, 4.876], [5.911, 7.624, 6.471], [5.727, 4.115, 6.103], [10.392, 8.216, 8.413], [0.685, 5.972, 8.9], [9.687, 7.783, 1.711], [5.698, 0.909, 5.733], [7.237, 5.523, 10.267], [6.248, 1.522, 10.651], [1.282, 10.066, 4.704], [6.187, 11.24, 1.149], [6.482, 10.328, 10.066], [11.443, 5.707, 2.272], [4.145, 0.002, 10.899], [3.777, 3.056, 4.735], [0.329, 3.465, 9.849], [10.382, 5.93, 5.958], [3.69, 5.65, 5.461], [11.214, 10.658, 9.533], [3.998, 4.214, 1.264], [0.593, 2.752, 3.196], [9.822, 1.301, 3.852], [8.533, 10.562, 8.522], [2.911, 4.87, 10.322], [6.326, 5.376, 1.261], [7.244, 5.636, 7.508], [5.278, 4.842, 3.554], [9.704, 5.039, 9.285], [8.61, 3.434, 11.081], [6.549, 0.871, 8.256], [1.443, 3.96, 0.766], [6.094, 2.809, 2.054], [0.65, 8.549, 2.605], [3.771, 9.136, 6.622], [9.561, 10.387, 2.715], [9.31, 6.039, 0.213], [4.689, 5.021, 8.323], [11.254, 3.946, 7.458], [2.33, 11.411, 9.084], [7.354, 7.974, 8.685], [8.458, 1.27, 1.671], [9.047, 8.83, 10.714], [4.192, 1.928, 9.136], [2.438, 6.385, 1.074], [4.837, 6.375, 10.655], [8.446, 7.602, 6.155], [6.763, 7.763, 0.157], [1.537, 8.901, 8.675], [10.561, 8.185, 4.561], [1.937, 6.914, 3.858], [7.38, 0.229, 3.63], [2.93, 0.442, 5.66], [6.507, 3.338, 8.585], [0.48, 1.143, 5.285], [1.216, 4.854, 5.423], [8.938, 6.312, 3.767], [1.706, 7.448, 6.148], [4.966, 0.594, 3.447], [3.249, 7.051, 8.669], [11.061, 2.37, 0.67]], "Si": [[1.439, 11.344, 5.66], [2.18, 6.118, 5.269], [6.014, 11.343, 4.553], [5.748, 0.035, 11.114], [3.181, 0.953, 9.99], [6.054, 4.56, 7.618], [2.795, 4.952, 0.489], [11.242, 4.658, 8.89], [11.169, 4.537, 5.98], [5.429, 4.264, 2.052], [9.508, 6.982, 5.113], [1.074, 10.511, 8.629], [6.985, 10.815, 8.443], [6.272, 6.26, 11.356], [0.867, 2.769, 11.161], [4.616, 4.39, 4.96], [3.895, 5.847, 9.442], [9.877, 7.651, 0.093], [5.331, 9.124, 6.322], [5.84, 2.001, 9.14], [7.295, 7.235, 7.252], [8.92, 0.362, 2.958], [8.697, 4.91, 10.518], [11.12, 2.132, 4.348]]}}, "structure_relaxed_by_dft": {"cubic_cell_side_angstrom": 11.481, "positions_angstrom": {"Al": [[2.68, 8.167, 7.515], [6.427, 1.154, 2.264], [9.313, 2.693, 1.003], [7.319, 8.693, 10.276], [4.201, 1.417, 4.953], [0.053, 3.929, 2.032], [0.966, 8.383, 4.565], [9.839, 9.646, 9.112], [10.452, 8.935, 2.866], [1.259, 6.944, 2.221], [9.636, 5.879, 2.195], [0.271, 7.62, 9.193]], "O": [[9.702, 4.055, 2.067], [10.515, 3.371, 5.122], [2.096, 1.789, 10.934], [6.008, 10.036, 7.521], [11.374, 7.648, 10.951], [0.957, 11.02, 7.151], [5.856, 9.858, 4.939], [5.935, 7.674, 6.486], [5.71, 4.144, 6.129], [10.391, 8.23, 8.36], [0.684, 5.981, 8.837], [9.758, 7.833, 1.68], [5.742, 0.952, 5.753], [7.241, 5.543, 10.298], [6.273, 1.532, 10.68], [1.243, 10.038, 4.806], [6.285, 11.289, 1.165], [6.503, 10.372, 10.112], [11.454, 5.733, 2.228], [4.18, 0.028, 11.021], [3.79, 3.057, 4.732], [0.342, 3.512, 9.889], [10.406, 5.916, 5.904], [3.681, 5.657, 5.45], [11.209, 10.664, 9.505], [4.026, 4.211, 1.256], [0.639, 2.82, 3.191], [9.955, 1.297, 3.799], [8.51, 10.549, 8.497], [2.907, 4.92, 10.368], [6.341, 5.408, 1.266], [7.235, 5.651, 7.538], [5.296, 4.844, 3.558], [9.742, 5.107, 9.371], [8.625, 3.455, 11.121], [6.574, 0.883, 8.288], [1.456, 3.978, 0.77], [6.16, 2.836, 2.04], [0.673, 8.557, 2.646], [3.755, 9.123, 6.58], [9.618, 10.415, 2.699], [9.292, 6.071, 0.242], [4.675, 5.077, 8.351], [11.142, 3.934, 7.509], [2.349, 11.339, 9.248], [7.359, 7.998, 8.7], [8.471, 1.295, 1.709], [9.067, 8.842, 10.697], [4.186, 1.878, 9.181], [2.463, 6.388, 1.138], [4.844, 6.401, 10.701], [8.459, 7.583, 6.158], [6.781, 7.797, 0.146], [1.492, 8.916, 8.631], [10.563, 8.188, 4.556], [1.831, 6.841, 3.914], [7.481, 0.244, 3.688], [3.006, 0.382, 5.568], [6.46, 3.354, 8.614], [0.57, 1.148, 5.245], [1.228, 4.806, 5.582], [8.938, 6.339, 3.732], [1.692, 7.433, 6.189], [5.079, 0.629, 3.446], [3.258, 7.119, 8.725], [11.087, 2.41, 0.671]], "Si": [[1.497, 11.37, 5.663], [2.151, 6.085, 5.33], [6.097, 11.412, 4.584], [5.793, 0.049, 11.178], [3.189, 0.922, 10.079], [6.033, 4.585, 7.646], [2.812, 4.967, 0.51], [11.251, 4.68, 8.921], [11.169, 4.514, 6.023], [5.46, 4.277, 2.049], [9.51, 6.979, 5.093], [1.08, 10.538, 8.66], [6.963, 10.846, 8.475], [6.284, 6.293, 11.392], [0.874, 2.796, 11.198], [4.62, 4.401, 4.962], [3.893, 5.895, 9.486], [9.898, 7.673, 0.061], [5.329, 9.168, 6.347], [5.835, 1.997, 9.17], [7.308, 7.249, 7.269], [8.995, 0.363, 2.971], [8.702, 4.938, 10.572], [11.225, 2.146, 4.332]]}}, "run_times": ["melt and quench on the learned potential PET-MAD-S 1.6 (with VASP's single points, to correct its pressure), 6 runs (97 to 102 atoms): 2,769 to 5,760 s each on 4 vCPUs (AMD EPYC, Intel Xeon).", "r²SCAN+rVV10 relaxation in VASP, 6 runs (97 to 102 atoms): 228 to 786 s each on 16 vCPUs (AMD EPYC, Intel Xeon).", "r²SCAN response to a field in VASP, 4 runs (97 to 102 atoms): 565 to 1,538 s each on 16 vCPUs (AMD EPYC, Intel Xeon).", "r²SCAN+rVV10 force constants in VASP, 4 runs (97 to 102 atoms): 450 to 543 s each on 16 vCPUs (AMD EPYC, Intel Xeon).", "r²SCAN+rVV10 elastic constants in VASP, 6 runs (97 to 102 atoms): 591 to 1,081 s each on 16 vCPUs (AMD EPYC, Intel Xeon).", "HSE06 levels in VASP, 4 runs (97 to 102 atoms): 86 to 143 s each on 16 vCPUs (AMD EPYC).", "r²SCAN optical spectrum in VASP, 4 runs (97 to 102 atoms): 434 to 539 s each on 16 vCPUs (AMD EPYC, Intel Xeon).", "r²SCAN response to a field in VASP (again, by damped steps, as the Born charges had missed their sum rule), 2 runs (97 to 102 atoms): 1,861 to 1,974 s each on 16 vCPUs (AMD EPYC)."]}